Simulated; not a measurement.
{"formula": "LaPaN2Te", "space_group": "I4mm", "property": "spin–orbit splittings at the band edges", "method": {"name": "r²SCAN with spin–orbit coupling", "program": "dft", "known_error": "In our tests on 11 semiconductors with no atom heavier than tellurium, r²SCAN's split-off energies were typically 5% under the measured ones (in Carrier and Wei, arXiv:cond-mat/0403409), while its gaps are usually too narrow, and its spin splittings have had only one test against measurement (Sakano et al., arXiv:1205.3005)."}, "notes": ["The bands, and so the gap, were made self-consistent with spin–orbit coupling, with no atom moved.", "Coordinates of k are in the reciprocal axes of the conventional cell.", "The remaining notes are on the crystal's structure and ground state.", "Few compounds of Pa have been made, so a missing competing phase is likelier than usual.", "The gap in r²SCAN is typically 20 to 30% too narrow, by our tests.", "With spin–orbit coupling a gap in r²SCAN is usually too narrow, so it needn't be nearer the real one than the gap without."], "caution": "Some of these results are doubtful; see the notes after them.", "structure": {"cell": {"a": 4.026, "c": 13.046}, "sites": [["La", "2a", 0, 0, 0], ["Pa", "2a", 0, 0, 0.3239], ["N", "4b", 0, 0.5, 0.3941], ["Te", "2a", 0, 0, 0.6626]], "relaxed_in": "r²SCAN", "starting_structure": "a calculated one from the Alexandria database"}, "values": {"r²SCAN_gap_without_the_coupling_eV": 1.47, "r²SCAN_gap_with_the_coupling_eV": 1.15, "valence_top_at": "Γ", "conduction_bottom_at": "near k = (0.08, 0.08, 0)", "valence_spin_splitting_meV": 0, "valence_spin_splitting_coefficient_α_eV_Å": 0.13, "conduction_spin_splitting_meV": 160, "conduction_spin_splitting_coefficient_α_eV_Å": 0.53}, "ground_state": {"method": "r²SCAN", "program": "dft", "energy_above_hull_meV_per_atom": 0, "magnetic_order": "none"}, "notes_on_the_results": {"notes": ["Without the coupling, the valence edge at Γ has three levels within 777 meV. With it, the second pair of levels there lies 381 meV lower than the first, and the third 1.15 eV lower. The closest fit to one threefold level has a split-off energy of 664 meV. That doesn't count as a value, since levels so far apart may be unrelated, and fit by chance.", "Without the coupling, the conduction edge isn't a threefold level that lies clear of the other bands, so it gets no split-off energy.", "Spins at the valence edge: the band's two branches lie within 1 meV of each other. Near Γ they part by 2αk, with a linear coefficient α of 0.13 eV Å across [0 0 1] and next to nothing along it. The two branches carry next to no spin.", "Spins at the conduction edge: the band's two branches lie 164 meV apart. The edge lies 0.184 Å⁻¹ from Γ, where time reversal makes them meet, and 43 meV lower than the band there. Near Γ they part by 2αk, with a linear coefficient α of 0.53 eV Å across [0 0 1] and next to nothing along it. The spins circle round the point at right angles to k, in Rashba's pattern. Their component along any one axis makes up at most 50% of their squared length, with each direction of k weighted by its splitting squared. Rashba's pattern makes up 100% of the spins' squared length, with the same weights."]}, "run_times": {"this_property": ["r²SCAN+SOC single point with band energies (5 atoms, 100 k-points, with a search for the band edges over many further k-points): 10 s on 16 vCPUs (AMD EPYC)."]}}